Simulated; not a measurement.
{"formula": "Ca8MgGa2", "space_group": "Immm", "property": "magnetic ground state among collinear orders", "method": {"name": "r²SCAN", "program": "dft", "known_error": "On metals with no moment on V to Ni or in an f shell in our tests, it told rightly whether a magnet has a net moment or is an antiferromagnet in 4 of 7, gave moments to 7 of 18 that have no magnetic order, and made weak magnets' moments several times too large. Its competing phases and elements may have used any of our builds. Put on one zero, their energies agreed within 0.13 meV per atom in nine of ten, but about one magnetic run in fifty ended in another state."}, "notes": ["The polarisation is averaged over about 0.1 eV."], "caution": "Some of these results are doubtful; see the notes after them.", "values": {"magnetic_order": "ferromagnetic", "kind_of_order_is_decided_in_this_method": false, "net_moment_μB_per_formula_unit": 0.6, "magnetisation_T": 0.02, "spin_polarisation_at_fermi_level_percent": 4, "list_of_orders": [{"order": "parallel spins", "energy_meV_per_magnetic_atom": -2.9}, {"order": "no moments", "energy_meV_per_magnetic_atom": 0}]}, "structure": {"cell": {"a": 5.193, "b": 8.868, "c": 15.487}, "sites": [["Ca", "4g", 0, 0.3177, 0], ["Ca", "4i", 0, 0, 0.1458], ["Ca", "8l", 0, 0.2076, 0.3377], ["Mg", "2b", 0, 0.5, 0.5], ["Ga", "4j", 0.5, 0, 0.3062]], "relaxed_in": "r²SCAN", "starting_structure": "a calculated one from the Alexandria database"}, "ground_state": {"method": "r²SCAN", "program": "dft", "energy_above_hull_meV_per_atom": 86}, "notes_on_the_results": {"notes": ["By their coarse meshes of k-points, the list's energies can be several meV off.", "The magnetic order is undecided, since the lowest states are too close to rank with confidence. One of them has no moments, and the values are for another. The moment lies between the atoms. DFT often gives a metal weak moments that the real one lacks, so this one's may not be real.", "No state is clearly lower than this one, of those found from seven collinear starts. The list's distances and energies, per Ca or Mg or Ga atom, are from rougher runs with fewer k-points, on the structure relaxed from parallel spins. With the full k-points, and relaxed only where that promised a gain, the best other state lies 3.2 meV per Ca or Mg or Ga atom higher. One rougher run, whose opposed spins are slight within the atomic spheres, ended 0.8 meV per Ca or Mg or Ga atom below parallel spins, and isn't counted among the other states."]}}